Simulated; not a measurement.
{"formula": "Ta2VB6", "space_group": "P6/mmm", "property": "relaxed structure and formation energy", "method": {"name": "r²SCAN", "program": "dft", "known_error": "On magnetic metals in our tests, it missed measured formation enthalpies by 0.08 eV per atom and volumes by 2% on average. Its competing phases and elements may have used any of our builds. Put on one zero, their energies agreed within 0.13 meV per atom in nine of ten, but about one magnetic run in fifty ended in another state."}, "notes": ["A learned potential took the relaxation's first steps, and DFT finished it. No distortion of lower symmetry was looked for, except any that an order of spins or orbitals brings, so the crystal may be unstable against one.", "The values with spin–orbit coupling rest on a further run, with no atom moved and the spins started along c. All the others leave it out.", "The hull is built from a list of measured and predicted phases of these elements, in the same method. Most of those were relaxed by a learned potential and then loosely by DFT, which in a few left the potential's cell as it was.", "In our tests the cohesive energies of 22 transition metals missed by 0.4 eV per atom on average, and a compound carries its elements' errors in proportion.", "The states at the Fermi level are averaged over about 0.1 eV.", "The formation energy is relative to bcc Ta, bcc V and α-rhombohedral B.", "Our list of phases has no other structure of this formula, so none was compared.", "r²SCAN can give a metal moments that are too large, or that the real one lacks, and can choose the wrong order."], "caution": "Some of these results are doubtful; see the notes after them.", "structure": {"cell": {"a": 5.281, "c": 3.276}, "sites": [["Ta", "2c", "1/3", "2/3", 0], ["V", "1a", 0, 0, 0], ["B", "6k", 0.3292, 0, 0.5]], "relaxed_in": "r²SCAN", "before_relaxation": {"source": "a calculated one from the Alexandria database", "space_group": "P6/mmm", "cell": {"a": 5.311, "c": 3.265}, "sites": [["Ta", "2c", "1/3", "2/3", 0], ["V", "1a", 0, 0, 0], ["B", "6k", 0.3294, 0, 0.5]]}}, "values": {"formation_energy_eV_per_atom": -0.716, "energy_above_hull_meV_per_atom": 43, "cohesive_energy_eV_per_atom": 7.13, "band_gap_eV": 0.0, "states_at_fermi_level_per_eV_per_atom": 0.29, "unenhanced_sommerfeld_coefficient_mJ_per_K2_per_mol_of_atoms": 0.69, "density_g_per_cm3": 10.02, "volume_Å3_per_atom": 8.79, "magnetic_order": "ferromagnetic", "kind_of_order_is_decided_in_this_method": false, "net_moment_μB_per_formula_unit": 1.23, "formation_energy_with_spin_orbit_eV_per_atom": -0.712, "band_gap_with_spin_orbit_eV": 0.0, "states_at_fermi_level_with_spin_orbit_per_eV_per_atom": 0.29, "dimensions_of_bonding": 3, "is_polar": false, "nearest_neighbours_Å": {"B–B": 1.74, "V–B": 2.39, "Ta–B": 2.41}, "neighbours": {"Ta": "12 B at 2.41 Å, 5 Ta (3 at 3.05 and 2 at 3.28 Å) and 3 V at 3.05 Å", "V": "12 B at 2.39 Å, 6 Ta at 3.05 Å and 2 V at 3.28 Å", "B": "3 B (2 at 1.74 and 1 at 1.80 Å), 2 V at 2.39 Å and 4 Ta at 2.41 Å"}, "lowest_mixture_of_other_formulas": [{"formula": "Ta5B12", "space_group": "R-3m", "share_of_atoms": 0.708, "formation_energy_eV_per_atom": -0.711, "structure_is_from": "our own calculations"}, {"formula": "V3B4", "space_group": "P-4m2", "share_of_atoms": 0.259, "formation_energy_eV_per_atom": -0.882, "structure_is_from": "our own calculations"}, {"formula": "Ta3B4", "space_group": "Immm", "share_of_atoms": 0.032, "formation_energy_eV_per_atom": -0.827, "structure_is_from": "the Materials Project"}], "energy_above_that_mixture_meV_per_atom": 43}, "notes_on_the_results": {"notes": ["The relaxed crystal is itself among the listed phases, one from Alexandria.", "The magnetic order is undecided, since the lowest states are too close to rank with confidence."]}, "run_times": {"relaxation_and_ground_state": ["The learned potential PET-OMat, first guess at the structure, which DFT may not use (9 atoms): 7 s on 4 vCPUs (AMD EPYC).", "r²SCAN single point, 8 runs: from 7 s (9 atoms, 175 k-points, spin-polarised) to 23 s (9 atoms, 1,500 k-points, spin-polarised) on 4 vCPUs (Intel Xeon), summing to 97 s.", "r²SCAN single point, 5 runs (spin-polarised): from 11 s (18 atoms, 288 k-points, light settings) to 41 s (36 atoms, 144 k-points, light settings) on 16 vCPUs (Intel Xeon), summing to 1.7 min.", "r²SCAN relaxation, 7 runs (spin-polarised): from 7 s (18 atoms, 240 k-points, 6 steps) to 1.7 min (36 atoms, 147 k-points, 6 steps) on 16 vCPUs, summing to 3.0 min.", "r²SCAN single point with band energies (9 atoms, 1,500 k-points, bands at 232 k-points, spin-polarised): 5 s on 16 vCPUs (AMD EPYC).", "r²SCAN single point with density of states (9 atoms, 324 k-points, 2,592-point k-mesh for the density of states, spin-polarised): 9 s on 16 vCPUs (Intel Xeon).", "r²SCAN+SOC single point with density of states (9 atoms, 324 k-points, 2,592-point k-mesh for the density of states): 17 s on 16 vCPUs (Intel Xeon).", "Together these used 90 vCPU-minutes."]}}